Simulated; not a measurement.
{"formula": "Ni2P", "space_group": "Pnma", "property": "plasma frequency and Fermi velocity", "method": {"name": "r²SCAN", "program": "The DFT code and BoltzTraP2 26.3.1", "known_error": "In our tests on 28 metals, its plasma frequencies missed the measured ones by 13% in the median and were mostly too high, most of all in the magnets Fe and FeSn, at 1.7 and 2.6 times the measured."}, "notes": ["BoltzTraP2 interpolated the bands from 1736 irreducible k-points. The sums over the Fermi surface are at 300 K, without spin–orbit coupling. The plasma frequency is Drude's, unscreened. All electrons are taken to have one mean free path λ, which isn't calculated. Correlations that make electrons heavier are left out."], "caution": "The crystal's structure or ground state is in some doubt; see the notes after the results.", "structure": {"cell": {"a": 5.714, "b": 3.485, "c": 6.616}, "sites": [["Ni", "4c", 0.0278, 0.25, 0.1613], ["Ni", "4c", 0.1402, 0.25, 0.5636], ["P", "4c", 0.2509, 0.25, 0.8761]], "relaxed_in": "r²SCAN", "starting_structure": "a calculated one from the Open Quantum Materials Database"}, "values": {"plasma_frequency_eV": 3.98, "rms_fermi_velocity_1e5_m_per_s": 3.14, "resistivity_times_mean_free_path_1e-16_ohm_m2": 11.0, "lowest_plasma_frequency_eV": 3.63, "highest_plasma_frequency_eV": 4.36, "resistivity_times_mean_free_path_along_best_axis_1e-16_ohm_m2": 8.91, "resistivity_times_mean_free_path_along_worst_axis_1e-16_ohm_m2": 13.9}, "ground_state": {"method": "r²SCAN", "program": "dft", "energy_above_hull_meV_per_atom": 55, "magnetic_order": "none"}, "notes_on_the_results": {"notes": ["The plasma frequency is 4.36 eV along b, 3.92 along a and 3.63 along c, with a root mean square of 3.98. On their own k-mesh, these sums have 0.68 states per eV and atom at the Fermi level.", "The resistivity times λ is 8.91 × 10⁻¹⁶ Ω m² along b, 11.3 along a and 13.9 along c, with a harmonic mean of 11.0.", "The remaining notes are on the crystal's structure and ground state.", "The crystal lies 55 meV per atom above another structure of this formula, one from Alexandria in space group Fm-3m.", "Another structure of this formula, a measured one (COD 1537576) in space group P-62m, lies 22 meV per atom below the crystal."]}, "run_times": {"this_property": ["r²SCAN single point with band energies, 8 runs (12 atoms, 320 k-points): from 13 s to 31 s (both of those: bands at 868 k-points) on 16 vCPUs, summing to 2.8 min.", "BoltzTraP2, band interpolation and Boltzmann transport, 4 runs (12 atoms, 6 bands): from 3 s (105 irreducible k-points) to 14 s (1,736 irreducible k-points) on 4 vCPUs (AMD EPYC), summing to 24 s.", "Together these used 47 vCPU-minutes."]}}